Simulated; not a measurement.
{"formula": "ZnMo2O7", "space_group": "P2_1", "property": "large polarons", "method": {"name": "r²SCAN, by Fröhlich's model and Feynman's solution of it, from the band masses, the Born charges and the vibrations at Γ", "program": "dft", "known_error": "In our tests on six simple semiconductors and halides, the electrons' coupling lay within 20% of the value that follows from measurements in five (listed by Devreese, arXiv:cond-mat/0004497) and was half of it in CuCl (whose measured phonon we took from memory), and holes, edges of d or f bands and compounds of Pb, Bi or Po weren't tested."}, "notes": ["Masses are in electron masses, at the polar phonons' energy from each band edge, and α is the Fröhlich coupling. The model leaves out short-range forces, which can trap a carrier whatever its α.", "Here k is in the reciprocal vectors of the cell that is given.", "The remaining notes are on the crystal's structure and ground state.", "In a wide-gap oxide of Ti, V, Nb, Ta, Mo or W, the gap in r²SCAN is typically 0 to 15% below the measured edge of absorption, by our tests."], "caution": "The crystal's structure or ground state is in some doubt; see the notes after the results.", "values": {"electron_frohlich_coupling": null, "electron_polaron_binding_meV": null, "electron_polaron_mass_m_e": null, "hole_frohlich_coupling": 6.54, "hole_polaron_binding_meV": null, "hole_polaron_mass_m_e": null, "mean_longitudinal_polar_phonon_meV": 45}, "structure": {"cell": {"a": 5.778, "b": 6.859, "c": 8.021, "beta": 109.59}, "sites": [["Zn", "2a", -0.1157, 0, 0.1164], ["Mo", "2a", 0.0175, 0.5234, 0.289], ["Mo", "2a", 0.5367, 0.4662, 0.714], ["O", "2a", 0.02, 0.4342, 0.0816], ["O", "2a", 0.1997, 0.0982, 0.2811], ["O", "2a", 0.1888, 0.8834, 0.6582], ["O", "2a", 0.1098, 0.2589, 0.7372], ["O", "2a", 0.304, 0.491, 0.4921], ["O", "2a", 0.3637, 0.7299, 0.2418], ["O", "2a", 0.4374, 0.5592, 0.8848]], "relaxed_in": "r²SCAN", "starting_structure": "a calculated one from the Materials Project"}, "ground_state": {"method": "r²SCAN", "program": "dft", "energy_above_hull_meV_per_atom": 70, "magnetic_order": "none"}, "notes_on_the_results": {"notes": ["ε∞ is 3.56 and ε₀ is 8.22, and 1/ε∞ − 1/ε₀, as a mean over directions, is 0.158. The longitudinal polar modes that screen most lie between 12 and 121 meV. One mean stands for them only roughly.", "Electrons, at a point near k = (0.42, 0.33, 0.03): the conductivity mass is 4.4, and α uses ⟨√m⟩² = 6.4. Summed over the polar modes, α is 8.06, and with a mean phonon of 44 meV the length √(ħ/2mω) is 3.7 Å. The polaron is bound by 428 meV, and its mass is 340. With the band's anisotropy, the coupling adds to the polaron's mass, to first order, as α = 11.99 would in a round band. By direction and band, the masses run from about 1.8 to 83 or more, so one mass stands for them only roughly. The polaron's binding and mass are unsure, since so strongly coupled a carrier may well trap itself and hop, which a large polaron's model doesn't describe. None of these numbers for the electrons counts as a value, since in some directions their band turns back short of the energy at which its mass is fitted, so that the fitted masses jump from one direction to the next.", "Holes, at Γ: the conductivity mass is 4.3, and α uses ⟨√m⟩² = 4.5. Summed over the polar modes, α is 6.54, and with a mean phonon of 46 meV the length √(ħ/2mω) is 4.3 Å. The polaron is bound by 340 meV, and its mass is 60. With the band's anisotropy, the coupling adds to the polaron's mass, to first order, as α = 7.76 would in a round band. By direction and band, the masses run from about 1.9 to 13 or more, so one mass stands for them only roughly. The polaron's binding and mass count as no value, since so strongly coupled a carrier may well trap itself and hop, which a large polaron's model doesn't describe.", "Each band within 0.12 eV of an edge is calculated out to 0.4 Å⁻¹ from it, and interpolated smoothly between the calculated directions. The conductivity mass is from the carriers' mean squared speed in those bands, by Boltzmann's weights. Their kT is set to two fifths of the phonons' energy, so that a parabolic band's current would be carried at that energy.", "For the coupling and the range of masses, a band is taken as a parabola in each direction, which understates α and the polaron's mass where it flattens further out. Where it doesn't reach the phonons' energy, the parabola is fitted where it comes nearest to that, and is rough. In the coupling, a split-off band counts by its Boltzmann factor at 300 K, or is left out if it's over 0.04 eV away and flat in some direction. A polaron's mass is the conductivity mass times the factor that Feynman's whole solution gives for the ellipsoid that best fits its band.", "The remaining notes are on the crystal's structure and ground state.", "The crystal's relaxation moved far from the starting structure."]}, "run_times": {"this_property": ["r²SCAN DFPT Γ-point phonons, permittivity and Born charges with their ground state (20 atoms, 36 k-points, further k-points of its own for the field's response): 76 s on 16 vCPUs (AMD EPYC).", "r²SCAN single point with band energies, 2 runs (20 atoms, 36 k-points): 26 s (bands at 105 k-points) and 43 s (bands at 393 k-points) on 16 vCPUs (AMD EPYC).", "r²SCAN single point with band energies (20 atoms, 36 k-points, bands at 1 k-point): 15 s on 4 vCPUs (AMD EPYC).", "Together these used 40 vCPU-minutes."]}}